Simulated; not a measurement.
{"material": "amorphous Ta₇₀Zr₃₀ oxide", "nominal_atomic_percent": {"O": 70.15, "Ta": 20.9, "Zr": 8.96}, "how_its_cells_were_made": "The learned potential PET-MAD-S 1.6 cooled 6 melts of about 100 atoms (starting temperature 4100 to 4500 K) at 91 to 99 K/ps, with its pressure corrected to DFT's, to 45% of their starting temperature, and then to 300 K in a few ps. VASP, in r²SCAN+rVV10 without spin, then relaxed each glass's atoms and volume at 0 K. Springs kept the hot anions from pairing. So fast a quench leaves more disorder than a real glass has, and the composition may really crystallise or unmix.", "cell": "Number 6 of 6. One cell's values scatter about the glass's.", "atoms_in_the_cell": {"O": 73, "Ta": 22, "Zr": 9}, "structure": {"method": "A learned potential's quench, last relaxed in r²SCAN+rVV10 by our DFT code.", "cubic_cell_side_angstrom": 11.265, "positions_angstrom": {"O": [[2.14, 8.96, 4.95], [11.15, 3.89, 2.73], [2.98, 3.86, 10.55], [9.26, 8.97, 9.52], [6.2, 9.07, 5.35], [4.28, 4.03, 3.39], [3.26, 6.78, 4.18], [0.72, 2.37, 10.39], [8.91, 3.41, 5.86], [11.08, 1.33, 1.6], [2.36, 5.43, 2.19], [1.25, 9.62, 2.47], [9.4, 7.64, 2.4], [5.08, 7.91, 11.16], [5.39, 9.5, 8.95], [6.62, 3.68, 10.8], [4.3, 2.89, 8.61], [2.08, 2.82, 1.56], [10.27, 5.09, 7.66], [8.13, 5.75, 1.02], [4.43, 6.19, 9.15], [4.84, 6.91, 6.32], [9.95, 1.84, 4.04], [7.44, 7.39, 9.94], [7.31, 9.62, 11.21], [8.42, 7.3, 4.91], [0.98, 7.04, 6.48], [10.83, 5.46, 5.19], [5.75, 1.37, 3.82], [0.91, 10.8, 11.2], [9.99, 6.77, 10.47], [6.9, 7.84, 1.9], [1.62, 3.44, 7.83], [9.6, 0.26, 10.32], [6.94, 2.93, 7.97], [8.61, 4.85, 9.44], [9.53, 2.44, 8.41], [2.72, 5.39, 6.25], [0.46, 7.43, 3.38], [8.7, 4.64, 3.51], [7.88, 11.14, 4.83], [2.96, 9.33, 10.67], [9.42, 2.88, 0.47], [5.93, 10.25, 2.91], [5.71, 0.73, 6.48], [0.19, 4.79, 0.11], [3.14, 0.99, 10.44], [1.49, 7.25, 0.68], [3.02, 0.14, 2.29], [9.94, 7.88, 7.14], [3.97, 10.75, 4.77], [7.48, 1.19, 1.37], [1.24, 5.77, 8.84], [10.18, 9.29, 0.64], [9.59, 10.71, 2.67], [7.7, 5.73, 7.16], [0.73, 8.28, 9.64], [5.66, 3.92, 5.97], [0.52, 3.33, 5.72], [6.2, 6.2, 4.34], [3.5, 2.45, 5.94], [11.14, 10.82, 8.49], [2.07, 1.05, 7.91], [3.11, 8.46, 7.59], [10.5, 9.49, 4.54], [1.35, 0.6, 4.91], [9.95, 0.45, 6.47], [3.71, 8.45, 2.22], [7.82, 11.02, 8.39], [4.68, 5.2, 0.66], [4.69, 2.46, 1.13], [4.84, 10.65, 0.62], [7.39, 8.23, 7.61]], "Ta": [[2.76, 10.89, 0.36], [0.81, 5.06, 6.99], [7.2, 9.4, 9.27], [11.02, 9.78, 10.04], [8.5, 3.96, 7.53], [5.9, 11.02, 4.75], [1.8, 1.95, 6.33], [9.52, 0.6, 8.37], [3.65, 3.96, 1.64], [10.68, 9.07, 2.54], [8.29, 4.27, 11.16], [6.67, 7.42, 5.99], [10.17, 3.81, 4.33], [2.79, 7.51, 6.06], [2.35, 10.59, 3.92], [5.37, 8.91, 1.39], [9.65, 0.11, 4.65], [5.31, 2.47, 7.05], [2.18, 7.2, 2.54], [0.57, 6.4, 10.49], [2.28, 2.43, 9.46], [0.32, 3.05, 1.05]], "Zr": [[5.64, 0.9, 1.87], [8.92, 6.9, 8.52], [7.82, 6.37, 3.12], [4.83, 4.53, 10.04], [3.99, 8.15, 9.42], [9.32, 0.7, 0.97], [10.48, 7.52, 5.36], [4.45, 5.16, 4.98], [8.48, 7.92, 0.35]]}}, "density": {"method": "The volume that VASP's r²SCAN+rVV10 gave after the learned potential's quench.", "known_error": "It was 4% from the measured density (root mean square) in 45 oxide glasses and dense films.", "g_per_cm3": 6.93}, "thermal_conductivity": {"method": "Calculated by the harmonic theory of Allen and Feldman, in r²SCAN+rVV10 without spin, by our plane-wave PAW DFT code. That relaxed the cell's atoms again at its volume, to 0.003 eV/Å, and found its force constants by perturbation theory, at 500 eV and Γ. They were interpolated to 4×4×4 wavevectors, with the long-ranged forces of the Born charges. A mode's diffusivity sums its couplings to the others by the heat flux, and we gave that sum's delta function a Gaussian's standard deviation of 1 meV, which is four spacings of the lower half of the modes. The modes have Bose–Einstein statistics, and the structure is frozen at every temperature. Anharmonicity, the long free paths of sound waves, any electrons' heat and a film's interfaces are left out.", "known_error": "It usually reads low, and it failed its check on films. For about 55 bulk oxide glasses at room temperature, it gave a median 0.8 of the measured value, and 0.65 to 1.1 for eight in ten. About a quarter of those were measured as diffusivities, which we multiplied by our own heat capacities. For 19 oxide and nitride films the median was 0.8 too, but that range was 0.5 to 1.6, and it predicted the changes between one laboratory's films no better than assuming none. In–Zn and In–Ga–Zn oxides read 0.45 to 0.75, and no oxide of Hf or Zr could be checked. Other temperatures are nearly unchecked, and the cold values can be much lower still, as Si₃N₄'s was at 100 K.", "at_300_k_w_per_m_k": 0.713, "along_x_y_and_z_at_300_k_w_per_m_k": [0.703, 0.637, 0.8], "by_temperature_w_per_m_k": {"100 K": 0.376, "150 K": 0.505, "200 K": 0.597, "250 K": 0.664, "300 K": 0.713, "400 K": 0.778, "500 K": 0.816, "600 K": 0.84}}, "dielectric_response": {"method": "Perturbation theory in r²SCAN+rVV10 by our DFT code, on a shifted 2×2×2 mesh, with the ions' part from the harmonic modes at Γ. One soft mode can dominate that part in a cell.", "known_error": "These weren't themselves checked against measurements. In 356 oxide cells both constants were a median 2% above those of a method in VASP, whose static constant erred by about 25% against measured oxides. That one was 1.6 to 1.8 times too high for five of nine films with much La or Zr, and only 0.4 to 0.6 of the four highest measured constants, those of Nb₂O₅, SrTa₂O₆, LaLuO₃ and a bismuth borate.", "electronic_dielectric_constant": 4.33, "static_dielectric_constant": 19.6, "mean_born_charges_e": {"O": -2.53, "Ta": 6.22, "Zr": 5.3}}, "run_times": ["r²SCAN+rVV10 relaxation, perturbation theory with a field and Allen–Feldman sums in our DFT code (104 atoms): 635 s on 16 vCPUs (AMD EPYC)."]}